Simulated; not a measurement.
{"material": "amorphous SiO₂/largely crystalline HfO₂ with an oxide layer of 50% Al and 50% Ta, at 10.9×10¹⁴ cations/cm²", "family": "thinner and thicker dipole layers between amorphous silica and largely crystalline hafnia", "design": {"dopant": "Ta", "codopant": "Al", "share": 50, "cations": 12}, "added_cations_1e14_per_cm2": {"Al": 5.44, "Ta": 5.44}, "method": "Learned potentials made this structure. NEP89 quenched the two films, and PET-MAD relaxed them, and then, with every mass set to 25 u, melted the middle of the stack at 5000 K, held it at 3200 K for 4.5 ps, cooled it to 1400 K in 9 ps and then to 100 K, and relaxed it. r²SCAN at 500 eV (PAW, Γ point, dipole correction) then relaxed it for up to 12 steps, towards 0.12 eV/Å. Atoms tagged 0 stayed where the potentials put them, and those tagged 2 moved as one body. The undoped stacks' and crystalline oxides' values were calculated beforehand in the DFT code, with the same PAW files. A threshold shift is the vacuum step of a blank, which is the same stack with a layer of HfO₂, less this stack's. The blank's layer has as many cations as this one. What HSE06 adds to the blank is taken from a blank with eight. No cell was tested for whether bonds still join the silica to the hafnia.", "check_against_measurements": "At this dose the method failed its check. With La, Al and Y, mean shifts from the blank were 0.37 V off, where predicting no shift gives 0.29, though the three came out in the measured order. From the stack with no layer, which wasn't the check's zero, they were 0.20 V off. The measured values were interpolated or scaled from other doses, and the other elements and quantities are unchecked at this one. Measured with Al alone, in other stacks: +40 mV for each 10¹⁴/cm² (Suarez-Segovia et al., IEEE Electron Device Letters), and +0.12 V for 0.56 nm of its oxide (Zheng et al., IEEE Transactions on Electron Devices, 2022). Measured with Ta alone, in other stacks: about +0.1 V from a cap of unknown dose (Sato et al., VLSI Symposium 2008).", "limits": "There is no silicon channel, gate metal or fixed charge, and the layer was put at the interface by hand. The potentials have no explicit long-range electrostatics. PET-MAD's energies favour large dipoles more than r²SCAN's do, so it probably exaggerates differences between layers. The slab's free faces can set its gap. The melt's height is fixed by an assumed volume for each oxide, which the added thickness mostly repeats.", "note": "This is one small glass. Its step scatters from glass to glass by 0.6 to 1.2 V, depending on the layer, so only the mean of many is a prediction. A state's shares are as the DFT code divides it among the atoms, and another division would give other shares.", "zero_of_the_shifts": "The blank only adds HfO₂ to HfO₂, which should shift nothing, yet its vacuum step lies 0.41 ± 0.05 V from that of the stack with no layer, for an unknown cause. So the zero of these shifts is unsure by about that much, and those from the blank were mostly more negative than the measured ones.", "threshold_shift_of_all_cells_V": {"mean": 0.024, "standard_error": 0.073, "cells": 128, "mean_from_the_stack_with_no_layer": 0.434}, "r2SCAN": {"vacuum_step_hafnia_less_silica_eV": -2.271, "slab_gap_eV": 3.446, "highest_filled_state_shares": {"O": 0.95, "Si": 0.03, "Hf": 0.0, "Al": 0.01, "Ta": 0.0}, "lowest_empty_state_shares": {"O": 0.36, "Si": 0.0, "Hf": 0.18, "Al": 0.0, "Ta": 0.45}, "threshold_shift_V": 0.332, "largest_force_left_eV_per_angstrom": 0.062, "dopants": {"Al": {"effective_coordination_number": 4.36, "oxygen_bond_angstrom": 1.807, "share_of_its_oxygens_on_Si": 0.23, "share_of_its_oxygens_on_Hf": 0.5}, "Ta": {"effective_coordination_number": 5.3, "oxygen_bond_angstrom": 1.963, "share_of_its_oxygens_on_Si": 0.11, "share_of_its_oxygens_on_Hf": 0.64}}, "Si_O_Si_bridges": 44, "oxygens_on_one_Si": 8, "O_O_bonds": 0}, "structure_from_the_learned_potentials": {"cell_angstrom": [10.5, 10.5, 30.0], "elements": "O O Si O O O O Si O O O Si O O O Si O Si Si O O O O O O O Si O Si Si O O O Si O O Si O Si O Si O O O O Si O O Si O Si O O O O Si O O Si O O Si Si O O Si Si O Si Si O O O Hf O Hf O Hf Hf Hf Hf Hf O O O O O Hf O O O O O O O Hf O Hf O Hf O Hf O O Hf O Hf O Hf O O O Hf O O O O Hf O O O O O Hf O Hf Hf O O O Hf O Hf O O O O Hf O Hf O O O O O Al O Ta Ta Ta O O Ta O O O O O O O Al O O Al O O Al Al O O O Al O O Ta O O Ta O O", "tags": "011101100111100111110100110110010101000001100110000011000111101100001101111222121222221211121211222122211122121111222122121211211211111122222121111111111111111111111111111111111111", "positions_angstrom": [[8.967, 6.445, 8.123], [8.842, 9.801, 15.448], [2.365, 2.972, 11.446], [5.072, 6.908, 9.542], [9.405, 0.626, 8.009], [8.144, 8.692, 13.27], [9.215, 4.839, 10.24], [9.169, 3.607, 6.254], [5.308, 5.463, 5.296], [5.864, 4.804, 14.151], [10.215, 0.244, 13.074], [7.552, 7.831, 11.996], [3.487, 7.819, 11.459], [7.286, 8.563, 7.887], [1.901, 3.538, 7.536], [0.766, 0.388, 11.918], [8.182, 10.397, 10.294], [2.035, 4.365, 8.899], [9.551, 10.325, 9.41], [2.735, 9.501, 9.588], [4.008, 9.13, 7.376], [3.61, 4.766, 9.128], [6.119, 5.39, 7.728], [0.86, 5.498, 8.797], [4.28, 10.441, 11.4], [7.503, 0.787, 12.768], [3.455, 10.267, 8.372], [7.179, 4.051, 11.883], [3.09, 9.354, 11.163], [6.698, 5.622, 6.176], [3.082, 10.198, 5.214], [0.248, 0.321, 10.368], [2.336, 0.606, 7.548], [7.658, 1.136, 11.226], [7.866, 4.524, 5.829], [1.563, 1.784, 12.148], [9.377, 0.523, 6.382], [7.292, 7.122, 5.821], [1.704, 3.716, 5.934], [3.676, 7.601, 5.08], [1.979, 0.696, 5.953], [1.83, 9.673, 12.087], [6.0, 8.212, 11.704], [3.804, 6.419, 7.26], [4.608, 0.813, 8.894], [4.532, 5.142, 14.98], [6.245, 1.641, 10.659], [8.884, 2.026, 5.93], [8.414, 7.812, 8.798], [9.402, 3.874, 7.84], [4.685, 5.792, 8.451], [0.396, 0.261, 5.805], [1.586, 3.416, 10.109], [2.372, 4.271, 12.435], [2.661, 4.949, 5.371], [9.754, 5.168, 8.744], [0.123, 4.007, 5.572], [9.658, 3.952, 12.717], [6.413, 5.205, 12.674], [5.139, 5.71, 11.818], [8.085, 7.57, 10.44], [7.172, 8.71, 6.253], [8.741, 3.825, 11.417], [3.838, 2.485, 10.991], [8.358, 9.813, 5.884], [4.127, 9.036, 5.759], [3.829, 6.07, 5.678], [2.122, 2.226, 5.377], [4.912, 7.156, 11.135], [4.731, 1.221, 10.495], [5.762, 9.239, 5.587], [9.713, 8.787, 8.91], [9.378, 9.325, 19.282], [9.287, 5.513, 20.709], [8.561, 4.259, 15.468], [3.941, 9.332, 23.385], [0.44, 5.451, 24.865], [2.188, 1.496, 24.488], [2.944, 4.878, 17.406], [7.437, 4.088, 23.395], [5.776, 5.699, 20.779], [2.19, 6.748, 24.493], [9.179, 5.498, 22.913], [7.441, 7.896, 24.92], [9.177, 0.248, 22.902], [0.439, 7.894, 24.915], [2.144, 9.144, 19.458], [0.439, 4.085, 23.39], [7.502, 6.833, 20.994], [0.78, 3.875, 14.825], [3.932, 9.592, 21.206], [5.692, 8.218, 23.104], [3.783, 4.247, 21.177], [2.188, 5.497, 22.909], [2.189, 4.002, 19.204], [7.797, 8.029, 15.328], [7.437, 2.643, 24.917], [7.439, 9.334, 23.385], [9.186, 2.972, 23.101], [7.479, 8.177, 19.448], [9.188, 8.218, 23.101], [0.438, 9.333, 23.386], [7.434, 0.201, 24.859], [0.48, 6.874, 20.247], [3.973, 8.174, 19.485], [0.407, 9.605, 21.28], [9.185, 1.497, 24.487], [5.687, 2.971, 23.103], [2.116, 0.252, 20.776], [5.69, 5.5, 22.911], [5.85, 6.832, 18.971], [7.458, 4.348, 21.194], [8.855, 0.002, 17.416], [10.462, 1.264, 17.548], [3.94, 0.198, 24.858], [2.191, 2.968, 23.098], [0.439, 2.641, 24.91], [9.19, 0.326, 20.814], [5.686, 0.248, 22.899], [3.94, 7.893, 24.915], [8.39, 1.219, 19.098], [2.189, 8.218, 23.101], [5.746, 8.208, 15.475], [5.691, 6.747, 24.498], [7.181, 1.079, 16.873], [0.442, 2.644, 18.838], [5.687, 1.494, 24.488], [5.888, 2.81, 15.714], [4.019, 1.585, 21.126], [0.431, 0.2, 24.858], [5.716, 0.309, 20.809], [2.95, 6.326, 18.83], [2.175, 5.63, 20.696], [7.493, 9.563, 21.186], [4.022, 6.814, 21.023], [2.418, 1.574, 19.224], [7.436, 5.451, 24.875], [9.188, 6.748, 24.497], [3.936, 2.64, 24.917], [3.939, 4.085, 23.392], [2.186, 0.246, 22.905], [7.661, 8.732, 17.443], [3.939, 5.45, 24.867], [3.983, 3.03, 17.69], [8.698, 6.276, 18.815], [5.669, 7.061, 17.104], [2.528, 8.723, 15.396], [8.92, 5.387, 17.043], [3.889, 2.849, 19.741], [7.439, 2.965, 19.636], [4.285, 8.195, 17.477], [0.909, 6.729, 13.99], [5.293, 1.656, 16.997], [1.813, 6.051, 16.271], [10.454, 4.394, 17.631], [8.743, 2.306, 10.875], [8.813, 1.911, 14.865], [0.546, 8.304, 17.477], [7.495, 6.41, 12.864], [5.534, 1.591, 19.052], [7.667, 2.759, 16.018], [0.32, 1.533, 20.578], [3.303, 4.086, 15.314], [8.728, 0.301, 13.906], [3.624, 6.191, 14.16], [9.542, 6.871, 15.905], [0.506, 8.403, 19.283], [4.182, 9.031, 15.941], [7.266, 1.694, 21.129], [4.712, 5.627, 16.571], [7.205, 6.353, 16.527], [9.68, 3.4, 14.342], [5.738, 9.322, 19.438], [0.524, 4.544, 21.301], [1.058, 7.649, 15.768], [9.255, 3.613, 19.78], [4.394, 0.267, 16.221], [1.928, 5.13, 14.051], [7.687, 3.576, 17.722], [5.656, 3.987, 19.59]]}, "structure_after_r2SCAN": {"cell_angstrom": [10.5, 10.5, 30.0], "elements": "O O Si O O O O Si O O O Si O O O Si O Si Si O O O O O O O Si O Si Si O O O Si O O Si O Si O Si O O O O Si O O Si O Si O O O O Si O O Si O O Si Si O O Si Si O Si Si O O O Hf O Hf O Hf Hf Hf Hf Hf O O O O O Hf O O O O O O O Hf O Hf O Hf O Hf O O Hf O Hf O Hf O O O Hf O O O O Hf O O O O O Hf O Hf Hf O O O Hf O Hf O O O O Hf O Hf O O O O O Al O Ta Ta Ta O O Ta O O O O O O O Al O O Al O O Al Al O O O Al O O Ta O O Ta O O", "tags": "011101100111100111110100110110010101000001100110000011000111101100001101111222121222221211121211222122211122121111222122121211211211111122222121111111111111111111111111111111111111", "positions_angstrom": [[8.967, 6.445, 8.123], [9.118, 9.559, 15.261], [2.431, 2.926, 11.36], [5.096, 6.934, 9.514], [9.405, 0.626, 8.009], [8.261, 8.754, 13.139], [9.266, 4.85, 10.248], [9.169, 3.607, 6.254], [5.308, 5.463, 5.296], [5.993, 4.746, 14.076], [10.278, 0.204, 12.91], [7.615, 7.857, 11.938], [3.574, 7.783, 11.483], [7.286, 8.563, 7.887], [1.901, 3.538, 7.536], [0.868, 0.347, 11.809], [8.268, 10.344, 10.32], [2.034, 4.37, 8.886], [9.606, 10.303, 9.379], [2.785, 9.464, 9.59], [4.008, 9.13, 7.376], [3.601, 4.79, 9.15], [6.119, 5.39, 7.728], [0.86, 5.498, 8.797], [4.352, 10.411, 11.388], [7.571, 0.801, 12.739], [3.455, 10.267, 8.372], [7.373, 4.055, 11.917], [3.171, 9.312, 11.15], [6.698, 5.622, 6.176], [3.082, 10.198, 5.214], [0.358, 0.299, 10.264], [2.336, 0.606, 7.548], [7.722, 1.115, 11.188], [7.866, 4.524, 5.829], [1.67, 1.73, 12.09], [9.377, 0.523, 6.382], [7.292, 7.122, 5.821], [1.704, 3.716, 5.934], [3.676, 7.601, 5.08], [1.979, 0.696, 5.953], [1.9, 9.622, 12.054], [6.06, 8.22, 11.693], [3.804, 6.419, 7.26], [4.608, 0.813, 8.894], [4.618, 5.048, 14.818], [6.31, 1.605, 10.616], [8.884, 2.026, 5.93], [8.414, 7.812, 8.798], [9.402, 3.874, 7.84], [4.685, 5.792, 8.451], [0.396, 0.261, 5.805], [1.606, 3.354, 10.055], [2.464, 4.251, 12.302], [2.661, 4.949, 5.371], [9.754, 5.168, 8.744], [0.123, 4.007, 5.572], [9.892, 3.787, 12.6], [6.572, 5.208, 12.645], [5.331, 5.7, 11.744], [8.111, 7.522, 10.419], [7.172, 8.71, 6.253], [8.883, 3.761, 11.366], [3.919, 2.47, 10.953], [8.358, 9.813, 5.884], [4.127, 9.036, 5.759], [3.829, 6.07, 5.678], [2.122, 2.226, 5.377], [4.996, 7.145, 11.106], [4.792, 1.194, 10.476], [5.762, 9.239, 5.587], [9.732, 8.762, 8.897], [9.533, 9.122, 19.046], [9.479, 5.297, 20.433], [8.717, 4.06, 15.239], [4.138, 9.109, 23.1], [0.636, 5.228, 24.58], [2.385, 1.273, 24.203], [2.989, 4.692, 17.15], [7.633, 3.865, 23.11], [5.959, 5.494, 20.506], [2.386, 6.525, 24.208], [9.376, 5.275, 22.628], [7.638, 7.673, 24.635], [9.374, 0.025, 22.617], [0.636, 7.671, 24.63], [2.334, 8.948, 19.188], [0.635, 3.862, 23.105], [7.683, 6.626, 20.747], [0.933, 3.802, 14.736], [4.123, 9.378, 20.932], [5.888, 7.995, 22.819], [3.97, 4.031, 20.899], [2.385, 5.274, 22.624], [2.37, 3.794, 18.956], [7.963, 7.817, 15.144], [7.633, 2.42, 24.632], [7.635, 9.111, 23.1], [9.382, 2.749, 22.816], [7.663, 7.968, 19.202], [9.385, 7.995, 22.816], [0.634, 9.11, 23.101], [7.63, -0.022, 24.574], [0.656, 6.67, 19.987], [4.154, 7.97, 19.231], [0.6, 9.37, 20.978], [9.381, 1.274, 24.202], [5.884, 2.748, 22.818], [2.317, 0.052, 20.492], [5.887, 5.277, 22.626], [6.015, 6.635, 18.725], [7.645, 4.14, 20.925], [9.064, -0.198, 17.175], [10.661, 1.056, 17.344], [4.137, -0.025, 24.573], [2.387, 2.746, 22.813], [0.636, 2.418, 24.625], [9.372, 0.125, 20.544], [5.883, 0.026, 22.614], [4.136, 7.67, 24.63], [8.56, 1.005, 18.852], [2.386, 7.995, 22.816], [5.912, 7.979, 15.253], [5.887, 6.524, 24.213], [7.351, 0.856, 16.629], [0.635, 2.446, 18.608], [5.883, 1.271, 24.203], [6.085, 2.606, 15.436], [4.216, 1.372, 20.844], [0.627, -0.022, 24.573], [5.908, 0.109, 20.527], [3.099, 6.134, 18.577], [2.358, 5.424, 20.424], [7.683, 9.353, 20.925], [4.205, 6.602, 20.768], [2.601, 1.373, 18.959], [7.632, 5.228, 24.59], [9.384, 6.526, 24.212], [4.132, 2.418, 24.632], [4.136, 3.862, 23.107], [2.383, 0.023, 22.62], [7.832, 8.523, 17.198], [4.135, 5.228, 24.582], [4.161, 2.854, 17.424], [8.872, 6.066, 18.576], [5.821, 6.864, 16.877], [2.69, 8.612, 15.19], [9.092, 5.185, 16.795], [4.085, 2.65, 19.453], [7.619, 2.752, 19.383], [4.458, 8.036, 17.235], [0.989, 6.695, 13.787], [5.466, 1.469, 16.713], [1.943, 6.017, 16.055], [10.67, 4.217, 17.422], [8.796, 2.27, 10.774], [9.053, 1.692, 14.765], [0.646, 8.235, 17.26], [7.586, 6.478, 12.922], [5.728, 1.399, 18.78], [7.845, 2.547, 15.799], [0.516, 1.319, 20.344], [3.406, 3.976, 15.106], [8.815, 0.088, 13.745], [3.724, 6.113, 14.006], [9.702, 6.668, 15.711], [0.673, 8.238, 19.079], [4.369, 8.848, 15.685], [7.446, 1.488, 20.883], [4.794, 5.475, 16.409], [7.361, 6.131, 16.329], [9.906, 3.173, 14.202], [5.929, 9.114, 19.182], [0.719, 4.321, 21.02], [1.176, 7.616, 15.545], [9.437, 3.384, 19.541], [4.592, 0.076, 15.931], [2.006, 5.094, 13.903], [7.877, 3.35, 17.483], [5.85, 3.787, 19.331]]}, "run_times": ["melt and quench of 2 cells with the learned potential PET-MAD, 64 runs (180 atoms): 3,320 to 6,117 s each on 4 vCPUs (AMD EPYC, Intel Xeon).", "r²SCAN relaxation, 128 runs (180 atoms): 128 to 906 s each on 16 vCPUs (AMD EPYC, Intel Xeon).", "HSE06 single point, 4 runs (180 atoms): 454 to 671 s each on 16 vCPUs (AMD EPYC)."]}